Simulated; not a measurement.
{"film": "amorphous In–Zn oxide (In:Zn = 1:3)", "defect": "an oxygen vacancy", "method": "Plane-wave PAW DFT in VASP 6.6.1, with the potentials In_d, Ga_d_GW, Zn, O and H, at 450 eV, in a periodic amorphous cell of about 72 metal atoms, made self-consistent at the one k-point (¼, ¼, ¼). Each run begins with a rough one in PBEsol, which in a charged cell gives a BRMIX warning, as it starts from neutral atoms. Every run is a single point at a structure that r²SCAN relaxed in our DFT code, in a cell that a learned potential had quenched. A defect's structure is a minimum from a search about one site. It needn't be the lowest there, nor its charge the stable one. The cell has one defect for about 100 O, and a uniform background cancels any charge. Its O are matched to the perfect film's by the least movement, which also names any vacant site, and a distance from the defect is from the nearest of that site and its H. r²SCAN and LAK are meta-GGAs, and HSE06 is a screened hybrid. A quadrupole coupling, as NMR sees it, is C_Q = eQV_zz/h, where V_zz is the largest principal value in size of the electric field gradient at the nucleus, with the atoms at rest and no spin. η is that tensor's asymmetry, from 0 to 1, and near 1 the sign of C_Q means little. Q is 2.85783 for ²H, −25.58 for ¹⁷O, 772 for ¹¹⁵In, 107 for ⁷¹Ga and 122 for ⁶⁷Zn, in mb (Pyykkö, Mol. Phys. 116, 1328, 2018), the last good to 8%. The cores are frozen, so their polarisation is left out. The atoms described are any H, any hydroxyl's O, the nearest metal to any H on metal and, where electrons are trapped, the nearby metal or pair of metals whose spheres gain most s electrons in r²SCAN. Beside an H, those must also match the metals that hold the electrons in our DFT code. If that leaves no O or no metal, the most changed one is added, which is that within 4 Å whose 1s level the defect moves most, up or down. In, Ga and Zn count as bonded to O within 2.65, 2.35 and 2.5 Å, and to H within 2.45, 2.2 and 2.25, and H to O within 1.3.", "film's_making": "The film is modelled by 7 cubic, periodic and stoichiometric cells of 153 atoms, with no surface and no hydrogen of their own. A learned potential cooled each from a melt, at 30 K/ps from 1,900 to 700 K, at no pressure. Most compositions were cooled more slowly, but those like this one then tend to crystallise. 3 more of this film's cells were dropped for beginning to crystallise. r²SCAN relaxed the cells to zero pressure, though a cube keeps a shear stress of about 1 GPa, and aged them: it put a vacancy (neutral, and +2) or a proton at each O, or a hydride beside each metal atom, relaxed, undid that and relaxed again, and kept any form that was over 0.04 eV lower with no O–O or metal–metal bond. A wider search can still find lower ones. A sputtered or ALD film isn't made so, and its structure may differ.", "known_errors": "Against PySCF's r²SCAN with all electrons in 11 small molecules, the gradients at In, Ga and Zn were on average 10 to 12% too small with the usual potentials, and 2 to 4% with semicore ones, which free the next s and p shells. With either they were about 4% too small at O, and 3% too large at H. In four cells of amorphous InGaZnO₄, semicore potentials raised In's by 10%, Ga's by 9% and Zn's by 4%. No value here is corrected for that. In five defects' cells with the usual potentials, a cutoff of 600 eV or four k-points moved an element's in r²SCAN by under 1% on average. No larger cell was tried, and no second code has repeated a film.", "lab_check": "Against seven measured couplings of Zn, Ga and O in crystalline oxides and hydroxides, r²SCAN's median miss was 20%, which misses our bar of 15%, LAK's 20% and HSE06's 18%. r²SCAN's were 20 to 26% too small at three Ga, 43% at the one Zn, and up to 17% too large at three O. With semicore potentials, which we tried afterwards, its median miss was 18%. We found none at In or H, or in a film.", "series": "Quadrupole couplings: oxygen vacancies in amorphous In–Zn oxide (In:Zn = 1:3)", "cell": {"name": "cell 5, site 112", "atoms_with_no_defect": "In18 Zn54 O81", "side_Å": 12.4, "film's_density_g/cm³": 6.03}, "charge": "+2", "metals_about_the_vacant_site_in_the_perfect_film": "Zn4", "atoms_within_4_Å_of_the_defect_or_described_below,_by_their_numbers_in_this_cell,_xyz_in_Å": "the vacant site: 0.00 0.00 0.00; O 113: -1.40 0.32 -0.51; Zn 20: -1.05 -1.36 0.53; Zn 22: -0.50 1.81 0.52; Zn 41: 1.64 -0.07 1.12; O 105: 1.36 1.57 0.08; Zn 21: -0.31 0.12 -2.10; O 120: 0.79 -1.83 1.12; Zn 30: 1.02 -2.74 -0.69; O 116: -1.33 1.65 2.38; O 93: 2.38 -1.56 -1.46; Zn 34: 2.23 1.69 -1.68; O 131: -1.12 -3.06 -0.47; O 86: 1.27 0.60 -3.00; O 94: 1.49 0.24 3.08; O 78: -2.16 -1.66 2.14; O 99: -1.23 -1.35 -2.95; Zn 27: -3.52 0.58 -0.67; O 127: -1.50 3.45 0.22; In 5: -2.84 0.22 2.57; O 79: 3.64 -0.09 1.27; Zn 54: -2.50 -2.38 -1.71", "about_this_form": ["A wider search in r²SCAN has since found a lower form at this site and charge.", "The perfect film here is a lower form of the cell, to which the search for this defect led."], "nuclei": [{"nucleus": "¹⁷O of atom 113", "is": "the most changed O within 4 Å", "neighbours_(and_how_many_O_each_metal_has)": "Zn at 1.94 Å (3 O), Zn at 2.01 Å (4 O), Zn at 2.02 Å (4 O), Zn at 2.15 Å (4 O)", "from_the_defect_Å": 1.52, "in_the_perfect_film": "Zn at 1.92 Å (4 O), Zn at 1.94 Å (4 O), Zn at 1.96 Å (4 O), Zn at 2.25 Å (5 O)", "moved_from_there_Å": 1.4, "in_the_perfect_film_in_r²SCAN": {"C_Q_MHz": 3.14, "η": 0.63}, "C_Q_MHz": {"r²SCAN": 2.14, "LAK": 2.19, "HSE06": 2.16}, "η": {"r²SCAN": 0.35, "LAK": 0.36, "HSE06": 0.34}}, {"nucleus": "⁶⁷Zn of atom 21", "is": "the most changed metal within 4 Å", "neighbours": "O at 1.88, 1.93 and 1.94 Å; nearest metal Zn at 3.01 Å", "from_the_defect_Å": 2.13, "in_the_perfect_film": "O at 1.96, 1.96, 1.97 and 2.04 Å; nearest metal Zn at 2.86 Å", "moved_from_there_Å": 0.17, "in_the_perfect_film_in_r²SCAN": {"C_Q_MHz": 17.6, "η": 0.72}, "C_Q_MHz": {"r²SCAN": 50.3, "LAK": 51.3, "HSE06": 51.0}, "η": {"r²SCAN": 0.34, "LAK": 0.33, "HSE06": 0.38}}], "other_atoms_within_4_Å": {"columns": "the atom (and its neighbours), its distance from the defect in Å, C_Q in MHz in the perfect film in r²SCAN, the same here in r²SCAN, LAK and HSE06, and η here in r²SCAN", "rows": ["Zn 20 (4 O) 1.80 14.3 7.2 7.4 7.3 0.90", "Zn 22 (4 O, was 5 O) 1.95 -28.6 -17.6 -18.0 -18.6 0.68", "Zn 41 (4 O) 1.99 -25.9 -14.0 -14.3 -14.7 0.80", "O 105 (Zn3, was Zn4) 2.07 -2.29 3.65 3.50 3.78 0.82", "O 120 (Zn4, was Zn5) 2.29 1.97 -2.71 -2.66 -2.79 0.71", "Zn 30 (5 O) 3.01 16.2 18.6 19.0 18.7 0.36", "O 116 (In2Zn2) 3.19 2.21 2.05 1.94 2.20 0.57", "O 93 (In2Zn) 3.20 5.46 5.14 4.80 5.41 0.58", "Zn 34 (4 O) 3.27 -17.7 -8.6 -8.7 -9.0 0.91", "O 131 (InZn4) 3.29 1.38 1.77 1.77 1.81 0.32", "O 86 (InZn3) 3.32 3.11 -3.43 -3.28 -3.49 0.85", "O 94 (InZn3) 3.43 2.29 -2.28 -2.20 -2.38 0.99", "O 78 (InZn3) 3.46 1.73 1.05 0.92 1.19 0.86", "O 99 (Zn4) 3.47 2.26 2.75 2.63 2.83 0.31", "Zn 27 (4 O) 3.63 11.4 17.3 17.6 17.7 0.94", "O 127 (InZn3) 3.77 -1.36 -2.58 -2.48 -2.69 0.44", "In 5 (4 O) 3.84 -199 200 198 211 0.67", "O 79 (In2Zn2) 3.85 -2.60 -3.18 -3.00 -3.40 0.31", "Zn 54 (4 O) 3.85 -18.4 -21.0 -21.2 -22.4 0.59"]}, "run_times": ["r²SCAN ground state, with core levels and field gradients, in VASP, 2 runs (152 to 153 atoms): 422 to 502 s each on 16 vCPUs (AMD EPYC).", "LAK ground state, with core levels and field gradients, in VASP (152 atoms): 600 s on 16 vCPUs (AMD EPYC).", "HSE06 ground state, with core levels and field gradients, in VASP (152 atoms): 1,962 s on 16 vCPUs (Intel Xeon)."]}